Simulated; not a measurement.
{"title": "Co-reactant's ligand exchange, on α-cristobalite SiO₂(101) with 4.9 single silanols per nm²: first Zr(NEtMe)₄ binds at O–H and loses NEtMe as HNEtMe; and in this step H₂S replaces the grafted group's NEtMe with SH, releasing HNEtMe", "sort": "co-reactant's ligand exchange", "process": "Steps of this sort occur in a co-reactant's half-cycle of atomic layer deposition. These molecules and this surface are one of many combinations that were calculated for comparison, and need not be a working process.", "equation": "O–Zr(NEtMe)₃* + H₂S → O–Zr(NEtMe)₂(SH)* + HNEtMe", "notation": "A star marks what is bound to the surface. The atoms before a grafted atom count the surface's hydrogens that its ligands have taken, and it may be bonded to more. NEtMe is ethylmethylamido.", "surface": "α-cristobalite SiO₂(101) with 4.9 single silanols per nm², carrying the product of O–H* + Zr(NEtMe)₄ → O–Zr(NEtMe)₃* + HNEtMe. Its Zr atom is bonded to one O and one OH of the face's own", "molecules": ["Zr(NEtMe)₄, tetrakis(ethylmethylamido)zirconium (TEMAZ)", "H₂S, hydrogen sulfide", "HNEtMe, ethylmethylamine"], "series": [{"series": "on α-cristobalite SiO₂(101) with 4.9 single silanols per nm²: first M(NEtMe)₄ binds at O–H and loses NEtMe as HNEtMe; and in this step H₂S replaces the grafted group's NEtMe with SH, releasing HNEtMe", "what_changes": "the central atom M", "here": "Zr"}, {"series": "on α-cristobalite SiO₂(101) with 4.9 single silanols per nm²: first ZrL₄ binds at O–H and loses L as HL; and in this step H₂S replaces the grafted group's L with SH, releasing HL", "what_changes": "the ligand L", "here": "NEtMe"}, {"series": "on α-cristobalite SiO₂(101) with 4.9 single silanols per nm²: first Zr(NEtMe)₄ binds at O–H and loses NEtMe as HNEtMe; and in this step HY replaces the grafted group's NEtMe with Y, releasing HNEtMe", "what_changes": "the molecule HY", "here": "H₂S"}], "method": {"slab": "The slab was cut from the bulk crystal, with two sheets of tetrahedra. Its lowest layers are held at the bulk's places, and their cut bonds are capped with H. Its top was annealed with the learned potential PET-MAD-S 1.6, and r²SCAN+rVV10 then chose among several forms. The cell has r²SCAN+rVV10's own lattice constants. For this record DFT relaxed all but the 40 held atoms of the slab's 148 (ZrSi₃₂C₉H₃₉N₃O₆₄), in a periodic cell of 12.86 by 12.86 Å at 99° (1.63 nm²) that is 27.5 Å high. Any DFT that went into making the slab beforehand, as for its lattice constants, was done in our DFT code, another plane-wave PAW code.", "dft": "Plane-wave PAW DFT in VASP 6.6.1, with a cutoff of 500 eV, the Γ point alone, Gaussian smearing of 0.01 eV and a dipole correction. Each gas is one molecule in a box, at the same cutoff. The PAW datasets are VASP's C_GW_new, H_GW, N_GW_new, O_GW_new, S_h, Si and Zr_sv_GW, whose projectors are applied in real space on slabs. Structures were converged on r²SCAN+rVV10's own forces, to 0.03 eV/Å unless a doubt says otherwise, by our optimiser, in which a learned potential only chooses the next point. Each energy is then a single point from a fresh start, with its total moment held at a whole number. Where a closed shell on a slab had orbitals that polarise easily, or a narrow gap, a start with opposed moments was tried too, and a triplet if that won, if the gap was narrow or, in r²SCAN+rVV10, if one atom had filled and empty levels close together. A molecule with a small gap was tried at other total moments. Other methods began from r²SCAN+rVV10's moments, and on a slab kept an open shell's total. The lowest state is given, and that search can miss a lower one. The values in HSE06-D3(BJ), rev-vdW-DF2 and RPBE are such single points on r²SCAN+rVV10's structures, and not those methods' own minima or saddles. RPBE has no dispersion term, so can put a state that dispersion binds, as it does a large adsorbed molecule, far too high. Short launches in RPBE start each run, seed its spins, and print the charges of r²SCAN+rVV10's orbitals, which they then hold still. Their energies and forces, of which VASP can warn, aren't used.", "search": "Paths were searched with the potential PET-MAD (PET-MAD-S 1.6, learned from r²SCAN without spin), with D3(BJ) added. From 8 choices of reacting atoms it relaxed 288 poses with the bonds half made, tried to climb from 43 of them to saddles, and drove the bonds from 20 other starts, and found 40 paths, repeats included. The choices were of these sorts: at the grafted Zr, with the molecule's hydrogen going straight to the NEtMe; at the grafted Zr, with the molecule's proton passed on by an OH bonded to one Si; at the grafted Zr, with the molecule's proton passed on by an OH bonded to one Si and one Zr. A second learned potential made 181 further searches for saddles and relaxed 200 poses of the adsorbed gas. 9 of the lowest paths were then tried in DFT. The record gives one that runs downhill from the gas if there is one, and otherwise the lowest, preferring those without side reactions. Each saddle has a negative curvature in DFT, and was followed down on both sides. A lower path, or another reaction altogether, may exist. Any barrier between the gas and the path's start wasn't searched for in DFT.", "clusters": "A value “on a cluster” is the slab's in HSE06-D3(BJ), plus the named method's less HSE06-D3(BJ)'s on C5H23N3O2SSiZr, which is cut from each structure around the reacting atoms, with H on its 7 cut bonds. A gas is its own cluster. Those runs are PySCF's, all-electron and scalar-relativistic (X2C), with density fitting and no counterpoise correction. The functionals are in x2c-TZVPPall with added diffuse functions, and the VV10 and rVV10 terms are evaluated on densities that were converged without them. Whatever the cluster leaves out, such as most of a molecule's binding by dispersion, stays the hybrid's. As a test of the cut, the change from r²SCAN+rVV10 to HSE06-D3(BJ) in the barrier differs by 0.04 eV between cluster and slab, or 9% of that value. In six other cases, ωB97M-V's values on a cluster lay a mean 0.07 eV (6%) from its values on the whole slab in our DFT code, mostly binding more, and 0.19 eV (25%) for one adsorption.", "zero_point_terms": "They are harmonic, from the vibrations of 18 atoms at and around the reacting bonds, with all the others held. Each is for r²SCAN+rVV10's own states, and needn't suit a method whose value is between others. None is given for a value whose free molecule isn't wholly among those atoms. DFT's are from central differences of 0.03 Å, which soften the turning of an X–H, so that a free H₂'s or HF's reads up to about 200i cm⁻¹. "}, "known_errors": ["This sort of step missed our check against measurements. Against 4 measured apparent activation energies, of silanes with silica's OH and of water with Al–CH₃, with zero-point terms added, r²SCAN+rVV10 was off by 0.27 eV on average (31% of their mean size), and too low in 2. On the same structures the error was 0.26 eV (30%) in HSE06-D3(BJ), 0.28 eV (33%) in rev-vdW-DF2, 0.48 eV (56%) in RPBE. Of 5 differences over 0.3 eV between those cases, r²SCAN+rVV10 had the right sign in 3, and was off by 0.45 eV (55%) on average. One reference was measured in supercritical CO₂, and one is our slope through two measured rates. No barrier of a metal precursor, or on a nitride, was checked. As a rough test of energies, one molecule's ligand exchanges in r²SCAN+rVV10 released this share of a whole cycle's measured heat, which includes the film's condensation: 72% for Al₂O₃. These checks, and any counts of repeated searches, are from calculations in our DFT code, another code. On our DFT code's structures for 81 cases, VASP's barriers and energies differed from that code's by a mean 0.016 eV in r²SCAN+rVV10 (1.4% of their mean size), by 0.009 eV or less in HSE06-D3(BJ) and RPBE (under 1%), and by 0.031 eV in rev-vdW-DF2 (3%). In the 38 quickest of 64 cases that were repeated whole, r²SCAN+rVV10's values differed by a median 0.013 eV (1%). But three of those searches ended with another path or site, and had values up to fourfold, or 1.5 eV, apart.", "In 97 random steps of this kind, searched with one potential, a second search with twice the tries found a path more than 0.1 eV lower, or one with no barrier, in 16, where barriers averaged 0.9 eV. Three slower ones hadn't ended, and neither search can find a mechanism that wasn't among its routes.", "In our DFT code, a finer k-mesh moved barriers and reaction energies by under 0.01 eV on average (under 1%), and by 0.17 eV at most.", "Energies are electronic ones, extrapolated to no smearing, with no zero-point, thermal or entropy terms and no spin–orbit coupling. They hold for this slab and coverage, and the slab's size wasn't varied for this case."], "reacting_bonds": {"site_and_mechanism": "at the grafted Zr, with the molecule's proton passed on by an OH bonded to one Si and one Zr", "bonds_to_form": ["Zr112–S149", "H150–O104", "H108–N139"], "bonds_to_break": ["S149–H150", "O104–H108"], "bonds_free_to_break_or_stay": ["Zr112–N139"]}, "outcome": "Three saddles were found on the path. The path's largest rise is from intermediate 1 to the products apart.", "values": [{"quantity": "barrier", "definition": "The energy of saddle 3 less that of intermediate 1. It's the path's largest rise from a minimum to a later saddle.", "eV": {"r²SCAN+rVV10": 0.47, "HSE06-D3(BJ)": 0.6, "rev-vdW-DF2": 0.5, "RPBE": 0.73, "ωB97M-V on a cluster": 0.71}, "agreement": "The slab's 3 methods with dispersion span 0.13 eV, or 28% of r²SCAN+rVV10's value.", "zero_point_term_to_add_eV": {"r²SCAN+rVV10": -0.03}}, {"quantity": "saddle's energy from the gas", "definition": "The energy of saddle 1 less that of the reactants apart. It's negative where the saddle lies below the gas's level.", "eV": {"r²SCAN+rVV10": -0.16, "HSE06-D3(BJ)": -0.19, "rev-vdW-DF2": -0.16, "RPBE": 0.34, "ωB97M-V on a cluster": -0.13}, "agreement": "The slab's 3 methods with dispersion agree on the sign, and span 0.03 eV, or 19% of r²SCAN+rVV10's value. RPBE, without dispersion, has the opposite sign to r²SCAN+rVV10.", "zero_point_term_to_add_eV": {"r²SCAN+rVV10": -0.03}}, {"quantity": "reverse barrier", "definition": "The energy of saddle 1 less that of intermediate 1. It's the largest such rise on the way back from the path's end.", "eV": {"r²SCAN+rVV10": 1.23, "HSE06-D3(BJ)": 1.22, "rev-vdW-DF2": 1.16, "RPBE": 1.09, "ωB97M-V on a cluster": 1.34}, "agreement": "The slab's 3 methods with dispersion span 0.07 eV, or 6% of r²SCAN+rVV10's value.", "zero_point_term_to_add_eV": {"r²SCAN+rVV10": -0.18}}, {"quantity": "largest rise", "definition": "Each method's own largest rise from one state to a later one, between the reactants and the products, among the states that it calculated. In r²SCAN+rVV10 it's from intermediate 1 to the products apart.", "eV": {"r²SCAN+rVV10": 1.17, "HSE06-D3(BJ)": 1.12, "rev-vdW-DF2": 1.13, "RPBE": 0.73, "ωB97M-V on a cluster": 1.23}, "agreement": "The slab's 3 methods with dispersion span 0.05 eV, or 4% of r²SCAN+rVV10's value."}, {"quantity": "adsorption energy", "definition": "The energy of the path's start less that of the reactants apart. It's negative where the gas binds, before it reacts. Only places near the reacting sites were searched.", "eV": {"r²SCAN+rVV10": -0.5, "HSE06-D3(BJ)": -0.51, "rev-vdW-DF2": -0.48, "RPBE": 0.05, "ωB97M-V on a cluster": -0.47}, "agreement": "The slab's 3 methods with dispersion agree on the sign, and span 0.03 eV, or 6% of r²SCAN+rVV10's value. RPBE, without dispersion, has the opposite sign to r²SCAN+rVV10.", "zero_point_term_to_add_eV": {"r²SCAN+rVV10": 0.07}}, {"quantity": "reaction energy", "definition": "The energy of the products apart less that of the reactants apart. It's negative where the step releases energy. The surface after was relaxed from this path's end, and may not be in its lowest form.", "eV": {"r²SCAN+rVV10": -0.22, "HSE06-D3(BJ)": -0.29, "rev-vdW-DF2": -0.19, "RPBE": -0.75, "ωB97M-V on a cluster": -0.25}, "agreement": "The slab's 3 methods with dispersion agree on the sign, and span 0.10 eV, or 45% of r²SCAN+rVV10's value. RPBE, without dispersion, has the same sign as r²SCAN+rVV10."}, {"quantity": "reaction energy to the lowest product found", "definition": "The same equation's energy, to the lowest product of a separate search over sites and conformers, which a learned potential proposed and DFT relaxed. No path to that product was calculated. This case's series take this value. Its route or site, before it relaxed: at the grafted Zr, with the molecule's hydrogen going straight to the NEtMe. In it Zr112 is bonded to O98, N127, N139, O104 and S149; S149 is bonded to H151 and Zr112.", "eV": {"r²SCAN+rVV10": -0.51, "HSE06-D3(BJ)": -0.58, "rev-vdW-DF2": -0.47, "RPBE": -1.02}, "agreement": "The slab's 3 methods with dispersion agree on the sign, and span 0.11 eV, or 22% of r²SCAN+rVV10's value. RPBE, without dispersion, has the same sign as r²SCAN+rVV10."}, {"quantity": "reaction energy before anything leaves", "definition": "The energy of the path's end less that of the reactants apart.", "eV": {"r²SCAN+rVV10": -1.19, "HSE06-D3(BJ)": -1.16, "rev-vdW-DF2": -1.07, "RPBE": -0.39, "ωB97M-V on a cluster": -1.16}, "agreement": "The slab's 3 methods with dispersion agree on the sign, and span 0.12 eV, or 10% of r²SCAN+rVV10's value. RPBE, without dispersion, has the same sign as r²SCAN+rVV10.", "zero_point_term_to_add_eV": {"r²SCAN+rVV10": 0.24}}, {"quantity": "desorption energy of what leaves", "definition": "The energy of the products apart less that of the path's end. It includes the surface's relaxation afterwards, and no barrier to it was searched for.", "eV": {"r²SCAN+rVV10": 0.97, "HSE06-D3(BJ)": 0.86, "rev-vdW-DF2": 0.88, "RPBE": -0.36, "ωB97M-V on a cluster": 0.91}, "agreement": "The slab's 3 methods with dispersion agree on the sign, and span 0.11 eV, or 11% of r²SCAN+rVV10's value. RPBE, without dispersion, has the opposite sign to r²SCAN+rVV10."}], "rate_constants": {"about": "log₁₀ of rates in s⁻¹ over one saddle at one site, by harmonic transition-state theory. Each takes its method's energies, and r²SCAN+rVV10's quantum vibrations of the atoms that the zero-point terms cover, with those under 50 cm⁻¹ raised to that. The spread is that of the methods with dispersion. It isn't the whole error, since tunnelling, other paths, anharmonic motion and the other atoms' entropy are left out. None is given where a barrier is too low for the theory, or from a molecule that the method binds by under 3kT. They haven't been checked against measurements, and aren't rates of growth or etching.", "tables": [{"of": "From the gas over saddle 1. It's for a free site and an ideal gas at 1 Torr, and holds while adsorbed molecules mostly desorb again. None is given where they would mostly fill the site.", "rates": [{"celsius": 400, "log10_per_second": {"r²SCAN+rVV10": null, "HSE06-D3(BJ)": null, "rev-vdW-DF2": null, "RPBE": 1.3, "ωB97M-V on a cluster": 4.8}}]}, {"of": "From intermediate 1 over saddle 3. Another stretch of the step rises by more than this barrier, so the whole step can be slower.", "rates": [{"celsius": 100, "log10_per_second": {"r²SCAN+rVV10": 4.9, "HSE06-D3(BJ)": 3.1, "rev-vdW-DF2": 4.4, "RPBE": 1.4, "ωB97M-V on a cluster": 1.7}, "spread_in_decades": 3.2}, {"celsius": 200, "log10_per_second": {"r²SCAN+rVV10": 6.0, "HSE06-D3(BJ)": 4.7, "rev-vdW-DF2": 5.7, "RPBE": 3.3, "ωB97M-V on a cluster": 3.5}, "spread_in_decades": 2.5}, {"celsius": 300, "log10_per_second": {"r²SCAN+rVV10": 6.8, "HSE06-D3(BJ)": 5.6, "rev-vdW-DF2": 6.5, "RPBE": 4.5, "ωB97M-V on a cluster": 4.7}, "spread_in_decades": 2.1}, {"celsius": 400, "log10_per_second": {"r²SCAN+rVV10": 7.3, "HSE06-D3(BJ)": 6.3, "rev-vdW-DF2": 7.0, "RPBE": 5.4, "ωB97M-V on a cluster": 5.5}, "spread_in_decades": 1.8}]}, {"of": "Backwards from intermediate 1 over saddle 1. The molecule can desorb instead, so this doesn't rank gases by how readily they react.", "rates": [{"celsius": 100, "log10_per_second": {"r²SCAN+rVV10": -1.4, "HSE06-D3(BJ)": -1.3, "rev-vdW-DF2": -0.5, "RPBE": null, "ωB97M-V on a cluster": -2.9}, "spread_in_decades": 2.4}, {"celsius": 200, "log10_per_second": {"r²SCAN+rVV10": 1.7, "HSE06-D3(BJ)": 1.8, "rev-vdW-DF2": 2.4, "RPBE": null, "ωB97M-V on a cluster": 0.5}, "spread_in_decades": 1.9}, {"celsius": 300, "log10_per_second": {"r²SCAN+rVV10": 3.7, "HSE06-D3(BJ)": 3.8, "rev-vdW-DF2": 4.3, "RPBE": null, "ωB97M-V on a cluster": 2.7}, "spread_in_decades": 1.6}, {"celsius": 400, "log10_per_second": {"r²SCAN+rVV10": 5.2, "HSE06-D3(BJ)": 5.2, "rev-vdW-DF2": 5.7, "RPBE": null, "ωB97M-V on a cluster": 4.3}, "spread_in_decades": 1.4}]}]}, "notes": ["Where two minima follow each other on the path, the saddle between them wasn't located. They can differ in conformation or in bonding.", "HSE06-D3(BJ)'s exact exchange is on VASP's coarser grid (PRECFOCK = Fast). "], "states": {"about": "All of these are r²SCAN+rVV10's, unless a key names another method. An atom's number is its place in the cell, and a bonded neighbour is any atom within about 1.3 times the sum of the covalent radii, which at a saddle can be a mere contact. Energies count from the surface before the step, with any arriving gas far away. An imaginary wavenumber is from DFT's curvature along a direction that the optimiser's model gave, so its size is roughly a lower limit. Stiff vibrations are the harmonic ones above 1300 cm⁻¹, of the atoms around the reacting bonds alone. A slab's gap and edges are those of the whole thin slab at its k-points, surface states and underside included, so they aren't the material's own. Where a molecule has no bound empty level, its LUMO is a state of its box. The dipole is the whole cell's, and is positive where its positive end is on top. Bader's charges are from VASP's smooth valence density, in basins that critic2 found, and in tests lay up to 0.23 e from those of our DFT code (about 6% of Si's, and 10% of H's). ", "in_order": [{"state": "the surface before the step", "is": "a minimum", "lengths_Å": {"H108–N139": 2.62, "O104–H108": 0.97, "Zr112–N139": 2.05}, "bonded_neighbours_Å": {"O104": "H108 0.97, Si81 1.65, Zr112 2.56", "H108": "O104 0.97", "Zr112": "O98 2.01, O104 2.56, N127 2.05, N139 2.05, N115 2.14", "N139": "C140 1.45, C138 1.45, Zr112 2.05"}, "bader_charges_e": {"O104": -1.49, "H108": 0.68, "Zr112": 2.45, "N139": -1.31}, "gap_eV": {"r²SCAN+rVV10": 3.58, "HSE06-D3(BJ)": 4.36}, "band_edges_from_the_vacuum_eV": {"r²SCAN+rVV10": {"highest_filled": -4.76, "lowest_empty": -1.18}, "HSE06-D3(BJ)": {"highest_filled": -5.38, "lowest_empty": -1.03}}, "dipole_e_Å": 0.32}, {"state": "the arriving gas", "is": "a molecule of H₂S", "lengths_Å": {"S149–H150": 1.34}, "stiff_vibrations_per_cm": [2692, 2705], "bonded_neighbours_Å": {"S149": "H150 1.34, H151 1.34", "H150": "S149 1.34"}, "bader_charges_e": {"S149": 0.12, "H150": -0.06}, "homo_lumo_gap_eV": {"r²SCAN+rVV10": 6.15, "HSE06-D3(BJ)": 6.45}}, {"state": "the path's start", "is": "a minimum", "energy_eV": -0.5, "lengths_Å": {"Zr112–S149": 4.96, "H150–O104": 3.37, "H108–N139": 2.85, "S149–H150": 1.34, "O104–H108": 0.98, "Zr112–N139": 2.05}, "bonded_neighbours_Å": {"O104": "H108 0.98, Si81 1.64, Zr112 2.51", "H108": "O104 0.98", "Zr112": "O98 2.02, O104 2.51, N127 2.05, N139 2.05, N115 2.14", "N139": "C140 1.45, C138 1.45, Zr112 2.05", "S149": "H150 1.34, H151 1.35", "H150": "S149 1.34"}, "bader_charges_e": {"O104": -1.48, "H108": 0.64, "Zr112": 2.45, "N139": -1.28, "S149": 0.07, "H150": -0.02, "sum over the atoms from the gas": 0.05}, "gap_eV": {"r²SCAN+rVV10": 3.51, "HSE06-D3(BJ)": 4.28}, "dipole_e_Å": 0.26}, {"state": "saddle 1", "is": "a saddle", "energy_eV": -0.16, "lengths_Å": {"Zr112–S149": 5.77, "H150–O104": 3.51, "H108–N139": 1.58, "S149–H150": 1.34, "O104–H108": 1.06, "Zr112–N139": 2.16}, "angles_deg": {"H150–S149–Zr112": 81, "N139–Zr112–S149": 43, "S149–H150–O104": 98, "H108–O104–H150": 85, "O104–H108–N139": 141, "Zr112–N139–H108": 77}, "imaginary_wavenumber_per_cm": 331, "bonded_neighbours_Å": {"O104": "H108 1.06, Si81 1.61, Zr112 2.43", "H108": "O104 1.06", "Zr112": "O98 2.00, O104 2.43, N127 2.04, N115 2.11, N139 2.16", "N139": "C140 1.46, C138 1.46, Zr112 2.16", "S149": "H150 1.34, H151 1.34", "H150": "S149 1.34"}, "bader_charges_e": {"O104": -1.53, "H108": 0.65, "Zr112": 2.48, "N139": -1.3, "S149": 0.05, "H150": -0.01}, "gap_eV": {"r²SCAN+rVV10": 3.66, "HSE06-D3(BJ)": 4.65}, "dipole_e_Å": 0.45}, {"state": "intermediate 1", "is": "a minimum", "energy_eV": -1.39, "lengths_Å": {"Zr112–S149": 5.55, "H150–O104": 2.99, "H108–N139": 1.02, "S149–H150": 1.34, "O104–H108": 2.34, "Zr112–N139": 2.39}, "bonded_neighbours_Å": {"O104": "Si81 1.59, Zr112 2.09", "H108": "N139 1.02", "Zr112": "O98 2.00, O104 2.09, N127 2.06, N115 2.14, N139 2.39, C126 2.76", "N139": "H108 1.02, C140 1.47, C138 1.48, Zr112 2.39", "S149": "H151 1.34, H150 1.34", "H150": "S149 1.34"}, "bader_charges_e": {"O104": -1.51, "H108": 0.47, "Zr112": 2.51, "N139": -1.22, "S149": 0.04, "H150": 0.0}, "gap_eV": {"r²SCAN+rVV10": 4.09, "HSE06-D3(BJ)": 4.86}, "dipole_e_Å": 0.59}, {"state": "intermediate 2", "is": "a minimum", "energy_eV": -1.22, "lengths_Å": {"Zr112–S149": 3.97, "H150–O104": 2.42, "H108–N139": 1.03, "S149–H150": 1.35, "O104–H108": 2.57, "Zr112–N139": 2.44}}, {"state": "saddle 2", "is": "a saddle", "energy_eV": -1.22, "lengths_Å": {"Zr112–S149": 3.63, "H150–O104": 2.43, "H108–N139": 1.02, "S149–H150": 1.34, "O104–H108": 2.6, "Zr112–N139": 2.45}, "angles_deg": {"H150–S149–Zr112": 64, "N139–Zr112–S149": 82, "S149–H150–O104": 133, "H108–O104–H150": 109, "O104–H108–N139": 89, "Zr112–N139–H108": 99}, "bonded_neighbours_Å": {"O104": "Si81 1.60, Zr112 2.08", "H108": "N139 1.02", "Zr112": "O98 2.01, O104 2.08, N127 2.05, N115 2.16, N139 2.45, C126 2.81", "N139": "H108 1.02, C140 1.47, C138 1.48, Zr112 2.45", "S149": "H151 1.34, H150 1.34", "H150": "S149 1.34"}, "bader_charges_e": {"O104": -1.51, "H108": 0.48, "Zr112": 2.52, "N139": -1.21, "S149": 0.08, "H150": 0.0}, "gap_eV": {"r²SCAN+rVV10": 4.11, "HSE06-D3(BJ)": 4.87}, "dipole_e_Å": 0.63}, {"state": "intermediate 3", "is": "a minimum", "energy_eV": -1.24, "lengths_Å": {"Zr112–S149": 3.17, "H150–O104": 2.49, "H108–N139": 1.02, "S149–H150": 1.34, "O104–H108": 2.64, "Zr112–N139": 2.47}}, {"state": "intermediate 4", "is": "a minimum", "energy_eV": -1.23, "lengths_Å": {"Zr112–S149": 3.1, "H150–O104": 2.51, "H108–N139": 1.02, "S149–H150": 1.34, "O104–H108": 2.64, "Zr112–N139": 2.47}}, {"state": "saddle 3", "is": "a saddle", "energy_eV": -0.92, "lengths_Å": {"Zr112–S149": 2.82, "H150–O104": 1.28, "H108–N139": 1.02, "S149–H150": 1.59, "O104–H108": 2.88, "Zr112–N139": 2.49}, "angles_deg": {"H150–S149–Zr112": 60, "N139–Zr112–S149": 86, "S149–H150–O104": 153, "H108–O104–H150": 104, "O104–H108–N139": 91, "Zr112–N139–H108": 99}, "imaginary_wavenumber_per_cm": 737, "bonded_neighbours_Å": {"O104": "Si81 1.62, Zr112 2.28", "H108": "N139 1.02", "Zr112": "O98 2.02, O104 2.28, N127 2.03, N115 2.17, N139 2.49, S149 2.82, C126 2.84", "N139": "H108 1.02, C140 1.48, C138 1.49, Zr112 2.49", "S149": "H151 1.34, H150 1.59, Zr112 2.82", "H150": "S149 1.59"}, "bader_charges_e": {"O104": -1.48, "H108": 0.46, "Zr112": 2.49, "N139": -1.2, "S149": -0.39, "H150": 0.43}, "gap_eV": {"r²SCAN+rVV10": 3.66, "HSE06-D3(BJ)": 4.66}, "dipole_e_Å": 0.47}, {"state": "the path's end", "is": "a minimum", "energy_eV": -1.19, "lengths_Å": {"Zr112–S149": 2.6, "H150–O104": 0.98, "H108–N139": 1.02, "S149–H150": 2.38, "O104–H108": 3.07, "Zr112–N139": 2.51}, "bonded_neighbours_Å": {"O104": "H150 0.98, Si81 1.65, Zr112 2.60", "H108": "N139 1.02", "Zr112": "N127 2.02, N115 2.17, N139 2.51, O98 2.03, O104 2.60, S149 2.60", "N139": "H108 1.02, C140 1.48, C138 1.49, Zr112 2.51", "S149": "H151 1.34, Zr112 2.60", "H150": "O104 0.98"}, "bader_charges_e": {"O104": -1.5, "H108": 0.46, "Zr112": 2.45, "N139": -1.2, "S149": -0.56, "H150": 0.67}, "gap_eV": {"r²SCAN+rVV10": 3.43, "HSE06-D3(BJ)": 4.44}, "dipole_e_Å": 0.21}, {"state": "the surface after the step", "is": "a minimum", "lengths_Å": {"Zr112–S149": 2.54, "H150–O104": 0.97, "S149–H150": 2.47}, "stiff_vibrations_per_cm": [2621, 3611], "bonded_neighbours_Å": {"O104": "H150 0.97, Si81 1.64, Zr112 2.49", "Zr112": "O98 2.00, O104 2.49, N127 2.02, N115 2.11, S149 2.54, C126 2.88", "S149": "H151 1.35, Zr112 2.54", "H150": "O104 0.97"}, "bader_charges_e": {"O104": -1.49, "Zr112": 2.41, "S149": -0.55, "H150": 0.67}, "gap_eV": {"r²SCAN+rVV10": 3.54, "HSE06-D3(BJ)": 4.51}, "band_edges_from_the_vacuum_eV": {"r²SCAN+rVV10": {"highest_filled": -5.44, "lowest_empty": -1.9}, "HSE06-D3(BJ)": {"highest_filled": -6.06, "lowest_empty": -1.55}}, "dipole_e_Å": 0.08}, {"state": "the leaving gas", "is": "a molecule of C₃H₉N", "lengths_Å": {"H108–N139": 1.02}, "bonded_neighbours_Å": {"H108": "N139 1.02", "N139": "H108 1.02, C140 1.45, C138 1.45"}, "bader_charges_e": {"H108": 0.4, "N139": -1.16}, "homo_lumo_gap_eV": {"r²SCAN+rVV10": 5.12, "HSE06-D3(BJ)": 5.6}}]}, "structures": {"about": "Positions in Å of the reacting groups and the atoms that hold them, with the vacuum along +z. The slab is periodic in its plane, so two bonded atoms may be printed a cell apart. The minima and saddles are r²SCAN+rVV10's.", "the path's start": "Si81 4.99 12.34 12.74; O98 1.60 11.29 13.80; O104 4.62 11.76 14.23; H108 5.38 11.46 14.78; Zr112 2.49 11.79 15.55; N115 2.88 13.87 15.88; C126 -0.47 12.23 16.01; N127 0.75 11.75 16.64; C137 2.51 8.64 15.75; C138 3.47 9.13 16.81; N139 3.57 10.58 16.80; C140 4.41 11.10 17.85; H141 2.45 7.55 15.74; H142 2.84 8.94 14.75; H143 1.49 9.03 15.92; H144 4.46 8.68 16.65; H145 3.14 8.79 17.81; H146 5.43 10.68 17.80; H147 4.02 10.85 18.85; H148 4.51 12.19 17.78; S149 7.43 11.46 15.71; H150 7.97 11.91 14.56; H151 7.85 10.20 15.48", "saddle 1": "Si81 5.00 12.30 12.79; O98 1.53 11.35 13.77; O104 4.56 11.77 14.25; H108 4.69 11.08 15.05; Zr112 2.47 11.81 15.47; N115 2.83 13.84 15.92; C126 -0.50 11.40 16.17; N127 0.87 11.43 16.68; C137 2.77 8.63 15.71; C138 3.84 9.20 16.63; N139 4.02 10.64 16.40; C140 4.84 11.26 17.43; H141 2.73 7.54 15.79; H142 3.00 8.87 14.67; H143 1.78 9.02 15.96; H144 4.79 8.68 16.48; H145 3.55 9.03 17.68; H146 5.82 10.76 17.51; H147 4.37 11.21 18.43; H148 5.04 12.31 17.19; S149 8.23 11.80 15.63; H150 8.06 12.04 14.32; H151 8.19 10.47 15.45", "saddle 2": "Si81 5.00 12.35 12.84; O98 1.61 11.29 13.89; O104 4.69 11.79 14.31; H108 4.14 9.32 14.90; Zr112 2.89 11.78 15.35; N115 2.92 13.91 15.77; C126 0.49 11.89 16.80; N127 1.83 11.38 17.06; C137 2.01 8.09 15.53; C138 3.12 8.53 16.45; N139 3.93 9.62 15.86; C140 5.25 9.66 16.51; H141 1.38 7.33 16.00; H142 2.43 7.63 14.63; H143 1.37 8.92 15.23; H144 3.78 7.67 16.65; H145 2.73 8.87 17.41; H146 5.72 8.67 16.48; H147 5.14 9.96 17.55; H148 5.89 10.37 15.98; S149 5.61 12.97 17.45; H150 5.90 12.80 16.15; H151 6.54 12.08 17.83", "saddle 3": "Si81 5.01 12.29 12.83; O98 1.61 11.33 13.87; O104 4.67 11.72 14.31; H108 3.41 9.17 14.77; Zr112 2.72 11.82 15.48; N115 2.91 13.97 15.73; C126 0.19 12.38 16.65; N127 1.39 11.61 17.00; C137 0.85 8.63 15.62; C138 2.20 8.49 16.28; N139 3.25 9.41 15.76; C140 4.51 9.05 16.44; H141 0.16 7.89 16.04; H142 0.90 8.44 14.55; H143 0.44 9.62 15.78; H144 2.57 7.46 16.16; H145 2.12 8.68 17.35; H146 4.70 7.97 16.36; H147 4.44 9.32 17.49; H148 5.35 9.58 15.99; S149 5.04 12.31 17.02; H150 5.16 12.04 15.45; H151 5.66 11.18 17.37", "the path's end": "Si81 5.02 12.31 12.77; O98 1.62 11.31 13.87; O104 4.64 11.70 14.26; H108 3.05 9.13 14.79; Zr112 2.46 11.76 15.67; N115 2.66 13.92 15.82; C126 -0.36 12.40 16.35; N127 0.82 11.68 16.83; C137 0.47 8.65 15.54; C138 1.79 8.40 16.23; N139 2.91 9.29 15.79; C140 4.13 8.81 16.46; H141 -0.25 7.90 15.88; H142 0.56 8.53 14.46; H143 0.09 9.64 15.76; H144 2.11 7.36 16.08; H145 1.69 8.55 17.31; H146 4.30 7.75 16.25; H147 4.02 8.95 17.54; H148 5.00 9.38 16.11; S149 4.45 12.05 17.32; H150 5.17 11.89 15.06; H151 4.90 10.85 17.72"}, "notes_on_the_results": {"doubts": ["The barrier counts from intermediate 1, in which a bond has already changed, and which lies 0.89 eV below the whole adsorbed gas."]}, "run_times": ["search for the lowest product with the learned potential PET-MAD and D3(BJ), 2 runs (151 to 161 atoms): 623 to 1,404 s each on 16 vCPUs (AMD EPYC).", "first guesses at the step's saddles with the learned potential PET-MAD and D3(BJ), 2 runs (151 to 161 atoms): 846 to 855 s each on 16 vCPUs (AMD EPYC).", "relaxations with a learned potential, and not DFT, 3 runs (138 to 151 atoms): 33 to 72 s each on one shared H100.", "checks of the proposed structures with the learned potential PET-MAD and D3(BJ), 3 runs (151 to 161 atoms): 77 to 849 s each on 8 vCPUs (AMD EPYC, Intel Xeon).", "search for the step's paths with the learned potential PET-MAD and D3(BJ) (151 atoms): 10,110 s on 16 vCPUs (AMD EPYC).", "searches for saddles and their ends with a learned potential, and not DFT, 3 runs (151 atoms): 28 to 398 s each on one shared H100.", "single points of a molecule or a capped cluster in HSE06-D3(BJ), ωB97M-V, r²SCAN+rVV10, in a triple-zeta basis, in PySCF, 7 runs (33 to 36 atoms): 373 to 607 s each on 16 vCPUs (AMD EPYC, Intel Xeon).", "single points of a molecule or a capped cluster in HSE06-D3(BJ), ωB97M-V, r²SCAN+rVV10, in a triple-zeta basis, in PySCF, 3 runs (3 to 23 atoms): 9 to 222 s each on 8 vCPUs (AMD EPYC)."]}